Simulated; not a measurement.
{"formula": "VW2", "space_group": "I4/mmm", "property": "relaxed structure and formation energy", "method": {"name": "r²SCAN", "program": "our DFT code", "known_error": "On alloys and other crystals with few anions or none in our tests, it missed measured formation enthalpies by 0.05 eV per atom and volumes by 1.5% on average. Its competing phases and elements may have used one too. Put on one zero, their energies agreed within 0.13 meV per atom in nine of ten, but about one magnetic run in fifty ended in another state."}, "notes": ["A learned potential took the relaxation's first steps, and DFT finished it. No distortion of lower symmetry was looked for, except any that an order of spins or orbitals brings, so the crystal may be unstable against one.", "The values with spin–orbit coupling rest on a further run, with no atom moved. All the others leave it out. In our tests on six compounds, our DFT code and VASP differed by 0.01 eV per atom on average in the coupling's effect on the formation energy.", "The hull is built from a list of measured and predicted phases of these elements, in the same method. Most of those were relaxed by a learned potential and then loosely by DFT, which in a few left the potential's cell as it was.", "In our tests the cohesive energies of 22 transition metals missed by 0.4 eV per atom on average, and a compound carries its elements' errors in proportion.", "The states at the Fermi level are averaged over about 0.1 eV.", "The formation energy is relative to bcc V and bcc W.", "Our list of phases has no other structure of this formula, so none was compared."], "values": {"formation_energy_eV_per_atom": -0.096, "energy_above_hull_meV_per_atom": 0, "cohesive_energy_eV_per_atom": 6.97, "band_gap_eV": 0.0, "states_at_fermi_level_per_eV_per_atom": 0.43, "unenhanced_sommerfeld_coefficient_mJ_per_K2_per_mol_of_atoms": 1.01, "density_g_per_cm3": 15.52, "volume_Å3_per_atom": 14.93, "magnetic_order": "none", "formation_energy_with_spin_orbit_eV_per_atom": -0.083, "band_gap_with_spin_orbit_eV": 0.0, "states_at_fermi_level_with_spin_orbit_per_eV_per_atom": 0.44, "dimensions_of_bonding": 3, "is_polar": false, "nearest_neighbours_Å": {"V–W": 2.68}, "neighbours": {"V": "10 W (8 at 2.68 and 2 at 3.11 Å) and 4 V at 3.11 Å", "W": "5 V (4 at 2.68 and 1 at 3.11 Å) and 9 W (4 at 2.71, 1 at 3.06 and 4 at 3.11 Å)"}, "lowest_mixture_of_other_formulas": [{"formula": "VW3", "space_group": "Fm-3m", "share_of_atoms": 0.571, "formation_energy_eV_per_atom": -0.092, "structure_is_from": "the Materials Project"}, {"formula": "V4W5", "space_group": "C2/m", "share_of_atoms": 0.429, "formation_energy_eV_per_atom": -0.09, "structure_is_from": "OQMD"}], "energy_above_that_mixture_meV_per_atom": -5}, "structure": {"cell": {"a": 3.106, "c": 9.283}, "sites": [["V", "2a", 0, 0, 0], ["W", "4e", 0, 0, 0.3352]], "relaxed_in": "r²SCAN", "before_relaxation": {"source": "a calculated one from the Open Quantum Materials Database", "space_group": "I4/mmm", "cell": {"a": 3.117, "c": 9.321}, "sites": [["V", "2a", 0, 0, 0], ["W", "4e", 0, 0, 0.3356]]}}, "notes_on_the_results": {"notes": ["The relaxed crystal is itself among the listed phases, one from OQMD.", "No lower state came from starting with parallel or opposed spins."]}, "run_times": {"relaxation_and_ground_state": ["The learned potential PET-OMat, first guess at the structure, which DFT may not use (3 atoms): 8 s on 4 vCPUs (AMD EPYC).", "Our DFT code, r²SCAN single point, 9 runs: from 3 s (3 atoms, 243 k-points, spin-polarised) to 11 s (6 atoms, 400 k-points, spin-polarised, light settings) on 4 vCPUs (AMD EPYC), summing to 63 s.", "Our DFT code, r²SCAN relaxation (3 atoms, 800 k-points, 5 steps): 7 s on 4 vCPUs (AMD EPYC).", "Our DFT code, r²SCAN relaxation (3 atoms, 4,500 k-points, 5 steps): 6 s on 16 vCPUs (AMD EPYC).", "Our DFT code, r²SCAN single point with band energies (3 atoms, 972 k-points, bands at 387 k-points): 7 s on 4 vCPUs (AMD EPYC).", "Our DFT code, r²SCAN single point with density of states (3 atoms, 3,087 k-points): 11 s on 4 vCPUs (AMD EPYC).", "Our DFT code, r²SCAN+SOC single point with density of states (3 atoms, 3,087 k-points): 8 s on 16 vCPUs (AMD EPYC).", "Together these used 10 vCPU-minutes."]}}